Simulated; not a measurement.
{"formula": "Ni2ScSnO6", "space_group": "R3", "property": "relaxed structure and formation energy", "method": {"name": "r²SCAN+U (U = 2.4 eV on Ni)", "program": "dft", "known_error": "On oxides and halides with a U in our tests, it missed measured formation enthalpies by 0.03 eV per atom and volumes by 1% on average. Its competing phases and elements may have used any of our builds. Put on one zero, their energies agreed within 0.13 meV per atom in nine of ten, but about one magnetic run in fifty ended in another state."}, "notes": ["A learned potential took the relaxation's first steps, and DFT finished it. No distortion of lower symmetry was looked for, except any that an order of spins or orbitals brings, so the crystal may be unstable against one.", "The values with spin–orbit coupling rest on a further run, with no atom moved and the spins started along c. All the others leave it out.", "The hull is built from a list of measured and predicted phases of these elements, in the same method. Most of those were relaxed by a learned potential and then loosely by DFT, which in a few left the potential's cell as it was.", "The energies of the metals with a U, and of O₂, F₂ and Cl₂, each have a shift that is fitted to measured formation enthalpies.", "The states at the Fermi level are averaged over about 0.1 eV.", "A label such as Ni1 counts that element's sites, in the structure's order.", "Our list of phases has no other structure of this formula, so none was compared.", "r²SCAN+U can choose the wrong magnetic order, or give one to a crystal that really has none."], "caution": "Some of these results are doubtful; see the notes after them.", "structure": {"cell": {"a": 5.157, "c": 13.945}, "sites": [["Ni", "3a", 0, 0, 0], ["Ni", "3a", 0, 0, 0.4976], ["Sc", "3a", 0, 0, 0.2041], ["Sn", "3a", 0, 0, 0.7002], ["O", "9b", 0.0111, 0.3079, 0.0947], ["O", "9b", 0.0201, 0.7104, 0.5967]], "relaxed_in": "r²SCAN+U (U = 2.4 eV on Ni)", "before_relaxation": {"source": "a calculated one from the Alexandria database", "space_group": "R3", "cell": {"a": 5.221, "c": 14.099}, "sites": [["Ni", "3a", 0, 0, 0], ["Ni", "3a", 0, 0, 0.4976], ["Sc", "3a", 0, 0, 0.2048], ["Sn", "3a", 0, 0, 0.7008], ["O", "9b", 0.0097, 0.3061, 0.0959], ["O", "9b", 0.0173, 0.7086, 0.5973]]}}, "values": {"formation_energy_eV_per_atom": -2.018, "energy_above_hull_meV_per_atom": 59, "band_gap_eV": 0.0, "states_at_fermi_level_per_eV_per_atom": 0.19, "unenhanced_sommerfeld_coefficient_mJ_per_K2_per_mol_of_atoms": 0.44, "density_g_per_cm3": 5.85, "volume_Å3_per_atom": 10.71, "magnetic_order": "ferromagnetic", "kind_of_order_is_decided_in_this_method": false, "net_moment_μB_per_formula_unit": 3.0, "formation_energy_with_spin_orbit_eV_per_atom": -2.015, "band_gap_with_spin_orbit_eV": 0.0, "states_at_fermi_level_with_spin_orbit_per_eV_per_atom": 0.19, "dimensions_of_bonding": 3, "is_polar": true, "nearest_neighbours_Å": {"Ni–O": 1.99, "Sn–O": 2.03, "Sc–O": 2.06}, "neighbours": {"Ni1": "6 O (3 at 1.99 and 3 at 2.04 Å) [NiO₆ octahedron, angles 83 to 98°]", "Ni2": "6 O (3 at 2.01 and 3 at 2.07 Å) [NiO₆ octahedron, angles 80 to 99°]", "Sc": "6 O (3 at 2.06 and 3 at 2.18 Å) [ScO₆ octahedron, angles 77 to 105°]", "Sn": "6 O (3 at 2.03 and 3 at 2.12 Å) [SnO₆ octahedron, angles 79 to 104°]", "O1": "2 Ni at 2.01 and 2.04 Å, 1 Sn at 2.03 Å and 1 Sc at 2.18 Å", "O2": "2 Ni at 1.99 and 2.07 Å, 1 Sc at 2.06 Å and 1 Sn at 2.12 Å"}, "shortest_distances_of_other_pairs_Å": {"Ni–Sn": 2.83, "Ni–Sc": 2.85, "Sc–Sn": 3.74, "Ni–Ni": 3.76}, "lowest_mixture_of_other_formulas": [{"formula": "Ni7O8", "space_group": "Fm-3m", "share_of_atoms": 0.429, "formation_energy_eV_per_atom": -1.166, "structure_is_from": "our own calculations"}, {"formula": "SnO2", "space_group": "P4_2/mnm", "share_of_atoms": 0.3, "formation_energy_eV_per_atom": -1.968, "structure_is_from": "the Materials Project"}, {"formula": "Sc2O3", "space_group": "Ia-3", "share_of_atoms": 0.25, "formation_energy_eV_per_atom": -3.946, "structure_is_from": "the Materials Project"}, {"formula": "O2", "share_of_atoms": 0.021}], "energy_above_that_mixture_meV_per_atom": 59}, "notes_on_the_results": {"notes": ["Through its 6 O, Ni1 shares a face with 1 Sc, edges with 3 Sn, and corners with 6 Ni (Ni–O–Ni 136 to 138°) and 3 Sc. Through its 6 O, Ni2 shares a face with 1 Sn, edges with 3 Sc, and corners with 6 Ni (Ni–O–Ni 136 to 138°) and 3 Sn. Through its 6 O, Sc shares a face with 1 Ni, edges with 3 Ni, and corners with 3 Ni and 6 Sn. Through its 6 O, Sn shares a face with 1 Ni, edges with 3 Ni, and corners with 3 Ni and 6 Sc.", "The formation energy is relative to Ni's fitted energy, hcp Sc (ferromagnetic in r²SCAN, unlike the real metal; the moments lower that metal by about 40 meV per Sc atom), grey Sn and O₂'s fitted energy.", "The magnetic order is undecided, since the lowest states are too close to rank with confidence.", "The gap depends on the order: in r²SCAN+U and on the same k-points, another state, with opposed spins and no net moment, has a gap of 0.53 eV.", "The Ni ions lie on a symmetry axis and, by a rough count from the net moment, may have their d level partly filled, and no run started from a Jahn–Teller distortion that alternates from ion to ion. So r²SCAN+U could have missed a gap that needs such a distortion, or an order of the orbitals or charges.", "Occupations of the d shells' natural orbitals, out of 1 for each spin, with U = 2.4 eV on Ni: Ni1, majority 1.00 × 3, 0.91 × 2 and minority 1.00 × 2, 0.99, 0.20 × 2; Ni2, majority 1.00 × 2, 0.99, 0.94 × 2 and minority 0.99 × 3, 0.18 × 2.", "The electrons with a U may settle in several states, and this is the lowest that a search found in this cell.", "Its electrons could fill whole bands, but these overlap the next by at least 0.93 eV.", "The crystal comes out as a metal with its U, which suits insulators: a U favours moments, and an order of charges or orbitals that would open a gap can be missed."]}, "run_times": {"relaxation_and_ground_state": ["The learned potential PET-OMat, first guess at the structure, which DFT may not use (10 atoms): 8 s on 4 vCPUs (Intel Xeon).", "r²SCAN+U single point, 8 runs (10 atoms): from 9 s (98 k-points, spin-polarised) to 18 s (256 k-points, spin-polarised, light settings) on 4 vCPUs (AMD EPYC), summing to 96 s.", "r²SCAN+U single point, 13 runs (spin-polarised): from 11 s (20 atoms, 54 k-points) to 5.1 min (40 atoms, 256 k-points) on 16 vCPUs (AMD EPYC), summing to 11 min.", "r²SCAN+U search for the lowest filling of the orbitals, 3 runs (spin-polarised, light settings): from 11 s (10 atoms, 3×3×3 k-mesh) to 2.0 min (20 atoms, 12 k-points) on 4 vCPUs (AMD EPYC), summing to 2.6 min.", "r²SCAN+U relaxation, 5 runs (spin-polarised): from 19 s (10 atoms, 7×7×7 k-mesh, 6 steps) to 7.7 min (40 atoms, 100 k-points, 17 steps) on 16 vCPUs (AMD EPYC), summing to 16 min.", "r²SCAN+U single point with band energies, 2 runs (10 atoms, 1,024 k-points, spin-polarised): 20 s (bands at 45 k-points) and 40 s (bands at 391 k-points) on 16 vCPUs (AMD EPYC).", "r²SCAN+U single point with density of states (10 atoms, 6×6×6 k-mesh, 12×12×12 k-mesh for the density of states, spin-polarised): 21 s on 16 vCPUs (AMD EPYC).", "r²SCAN+U+SOC single point with density of states (10 atoms, 6×6×6 k-mesh, 12×12×12 k-mesh for the density of states): 68 s on 16 vCPUs (AMD EPYC).", "Together these used 8.2 vCPU-hours."]}}